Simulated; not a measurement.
{"formula": "AgAlSe2", "space_group": "I-42d", "property": "point defect", "of": {"defect": "Mn on Al's site"}, "method": {"name": "DD-RSH-CAM supercell at one k-point, with the atoms held where r²SCAN left them after a search in PBEsol, and corrected for its size", "program": "VASP 6.6.1, with our DFT code for the band gap and the permittivities, and pydefect 0.10.1 for the correction", "known_error": "Only four levels of V to Ni in semiconductors were checked, which were 0.5 eV from measured ones on average and up to 1.2."}, "notes": ["Charges from +4 to −2 were calculated, in a supercell of 48 atoms whose images lie 11.0 Å apart. There, at one k-point, VASP relaxed 33 defect structures with PBEsol, and then, with r²SCAN, the best at each charge that the defect held. A relaxation stops, often at its first step in the second functional, once it is predicted to gain under 4 meV more in the first or 8 meV in the second, and that gain is counted. One that runs out of steps may have up to 50 meV left. The size correction (after Kumagai and Oba) uses a static permittivity of 8.2 to 8.6 by axis.", "VASP then ran DD-RSH-CAM on four of the defect's structures and on the perfect cell, with the atoms held. Those are the states that were stable in r²SCAN or might become so, and the hybrid hasn't tested any other charge. The valence-band top is the perfect cell's highest level, moved by r²SCAN's step from its k-point to the true top, and the gap of 2.9 eV is DD-RSH-CAM's by our DFT code. DD-RSH-CAM's share of exact exchange falls from 100% at short range to 16% at long range, which is the inverse of the crystal's electronic permittivity, and is half way between at 0.4 Å.", "The remaining notes are on the crystal's structure and ground state.", "r²SCAN puts Cu's and Ag's filled d levels too high, so such a compound's gap is typically 0.6 to 1.1 eV too narrow, and can close."], "caution": "Some of these results are doubtful; see the notes after them.", "structure": {"cell": {"a": 6.001, "c": 10.935}, "sites": [["Ag", "4a", 0, 0, 0], ["Al", "4b", 0, 0, 0.5], ["Se", "8d", 0.2875, 0.25, 0.125]], "relaxed_in": "r²SCAN", "starting_structure": "a measured one from the Crystallography Open Database"}, "values": {"stable_charges": null, "transition_levels": null}, "ground_state": {"method": "r²SCAN", "program": "our DFT code", "energy_above_hull_meV_per_atom": 0, "magnetic_order": "none"}, "notes_on_the_results": {"notes": ["Its levels in DD-RSH-CAM aren't settled, since at a charge of +1 a carrier has a wide orbital, which in so small a cell gains up to 0.3 eV too much by exchange with itself.", "Counting from the valence-band top, the study from r²SCAN's energies, in HSE06's gap of 2.3 eV, has (+1/0) at 0.38 eV; (0/−1) at 0.83 eV. That puts (+1/0) 1.93 eV and (0/−1) 1.48 eV below HSE06's conduction-band bottom. Not all of that study's levels are settled.", "These further numbers aren't settled. By DD-RSH-CAM's own states, at +2, +1, 0 and −1, (+1/0) lies 0.13 eV above the valence-band top, and (0/−1) lies 0.57 eV above the valence-band top. The energy of so spread a hole depends on the cell. At its one k-point, the perfect crystal's highest filled level lies 0.10 eV below the valence-band top, and the hole gains up to 0.28 eV by exchange with itself."]}, "run_times": {"this_property": ["Our DFT code, r²SCAN DFPT permittivity and Born charges with their ground state (8 atoms, 75 k-points, 672-point k-mesh for the field's response in a reduced basis): 4.2 min on 16 vCPUs (AMD EPYC).", "Our DFT code, RPA@r²SCAN dielectric matrix at one q-point with its ground state (8 atoms, 4 k-points, 821 empty bands, 150 eV screening cutoff): 15 s on 16 vCPUs (Intel Xeon).", "Our DFT code, DD-RSH-CAM single point (8 atoms, 75 k-points): 44 s on 16 vCPUs (Intel Xeon).", "Our DFT code, DD-RSH-CAM's screened stand-in single point with band energies (8 atoms, 75 k-points, bands at 2 k-points): 65 s on 16 vCPUs (Intel Xeon).", "Our DFT code, r²SCAN single point (8 atoms, 75 k-points): 19 s on 4 vCPUs (Intel Xeon).", "Our DFT code, HSE06 single point with band energies (8 atoms, 75 k-points, bands at 2 k-points): 33 s on 16 vCPUs (Intel Xeon).", "Our DFT code, r²SCAN single point with band energies (8 atoms, 5×5×5 k-mesh, bands at 4 k-points): 10 s on 4 vCPUs (Intel Xeon).", "Our DFT code, r²SCAN DFPT Γ-point phonons, permittivity and Born charges with their ground state (8 atoms, 75 k-points, 672-point k-mesh for the field's response in a reduced basis): 12 min on 16 vCPUs (Intel Xeon).", "pydefect, finite-size charge corrections, 35 runs: 2 to 3 s each on 4 vCPUs (AMD EPYC), summing to 76 s.", "Its runs, timed or not, include those on the perfect crystal, and the semilocal search for the defect's structures."]}}